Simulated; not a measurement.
{"formula": "Li5Ce5Si4N12", "space_group": "P-4b2", "property": "Bader charges", "method": {"name": "r²SCAN, with Bader's analysis of the density", "program": "our DFT code", "known_error": "In our tests on over 100 crystals, our DFT code's and VASP's mean charges of an element differed by 0.01 e in the median, and by about 0.3 e at most, in perchlorates, where our DFT code's match a calculation with all the electrons."}, "notes": ["Sites are numbered by element in the order of the structure's list, and are given only where an element's atoms differ by 0.05 e or more.", "A Bader charge is not an oxidation state: in a salt it's usually smaller, and in an alloy it also counts how the atoms share the space.", "Our own script averages the atoms' charges, and gives any maximum of the density on a bond between two like atoms of a non-metal or metalloid to those atoms.", "The remaining notes are on the crystal's structure and ground state.", "r²SCAN leaves the 4f electron of trivalent Ce at the Fermi level, which can make an insulator a metal. A partly filled 4f shell has several states in r²SCAN, and a calculation can end in one that is up to 0.1 eV per atom above the lowest.", "Beside the open 4f shell of trivalent Ce, Eu or Yb, the gap in r²SCAN usually opens at the 4f levels, and was 4 to 8 times too narrow in our tests on five oxides.", "r²SCAN can choose the wrong magnetic order, or give one to a crystal that really has none."], "caution": "The crystal's structure or ground state is in some doubt; see the notes after the results.", "structure": {"cell": {"a": 10.942, "c": 5.546}, "sites": [["Li", "2c", 0, 0.5, 0], ["Li", "8i", 0.114, 0.2929, 0.1455], ["Ce", "2d", 0, 0.5, 0.5], ["Ce", "8i", 0.1183, 0.8796, 0.2686], ["Si", "8i", 0.1104, 0.7323, 0.7625], ["N", "4g", 0.2133, 0.7133, 0], ["N", "4h", 0.1718, 0.6718, 0.5], ["N", "8i", 0.0316, 0.333, 0.8013], ["N", "8i", 0.1054, 0.8926, 0.7339]], "relaxed_in": "r²SCAN", "starting_structure": "a calculated one from the Materials Project"}, "values": {"mean_charges_e": {"Li": 0.87, "Ce": 1.88, "Si": 3.14, "N": -2.19}, "charges_of_unlike_sites_e": {"Ce1": 1.82, "Ce2": 1.89, "N1": -2.31, "N2": -2.28, "N3": -2.19, "N4": -2.08}, "mean_basin_volumes_Å3": {"Li": 3.3, "Ce": 18.9, "Si": 3.3, "N": 17.3}}, "ground_state": {"method": "r²SCAN", "program": "our DFT code", "energy_above_hull_meV_per_atom": 11, "magnetic_order": "ferromagnetic", "kind_of_order_is_decided_in_this_method": false}, "notes_on_the_results": {"notes": ["The remaining notes are on the crystal's structure and ground state.", "The magnetic order is undecided, since the lowest states are too close to rank with confidence."]}, "run_times": {"this_property": ["Our DFT code, r²SCAN single point with Bader charges (52 atoms, 72 k-points, spin-polarised): 19 min on 16 vCPUs (AMD EPYC)."]}}